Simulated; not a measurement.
{"formula": "SrLa2PtO5", "space_group": "P4/mbm", "property": "spin–orbit splittings at the band edges", "method": {"name": "r²SCAN with spin–orbit coupling", "program": "dft", "known_error": "In our tests on 11 semiconductors with no atom heavier than tellurium, r²SCAN's split-off energies were typically 5% under the measured ones (in Carrier and Wei, arXiv:cond-mat/0403409), while its gaps are usually too narrow, and its spin splittings have had only one test against measurement (Sakano et al., arXiv:1205.3005)."}, "notes": ["The bands, and so the gap, were made self-consistent with spin–orbit coupling, with no atom moved.", "The crystal has an inversion, which with time reversal keeps every level twofold, so no band's spins are split.", "The remaining notes are on the crystal's structure and ground state.", "In our tests on compounds of Rh, Ir, Pd, Pt or Au with oxygen or a halogen, the gap in r²SCAN was typically 30 to 50% narrower than HSE06's, which may itself be too wide.", "With spin–orbit coupling a gap in r²SCAN is usually too narrow, so it needn't be nearer the real one than the gap without."], "structure": {"cell": {"a": 6.852, "c": 5.877}, "sites": [["Sr", "2a", 0, 0, 0], ["La", "4h", 0.1739, 0.6739, 0.5], ["Pt", "2d", 0, 0.5, 0], ["O", "2b", 0, 0, 0.5], ["O", "8k", 0.3545, 0.8545, 0.242]], "relaxed_in": "r²SCAN", "starting_structure": "a calculated one from the Alexandria database"}, "values": {"r²SCAN_gap_without_the_coupling_eV": 2.86, "r²SCAN_gap_with_the_coupling_eV": 2.71, "valence_top_at": "Z", "conduction_bottom_at": "M", "valence_spin_splitting_meV": 0, "valence_spin_splitting_coefficient_α_eV_Å": 0, "conduction_spin_splitting_meV": 0, "conduction_spin_splitting_coefficient_α_eV_Å": 0}, "ground_state": {"method": "r²SCAN", "program": "dft", "energy_above_hull_meV_per_atom": 41, "magnetic_order": "none"}, "notes_on_the_results": {"notes": ["Without the coupling, neither edge is a threefold level that lies clear of the other bands, so no split-off energy is given."]}, "run_times": {"this_property": ["r²SCAN+SOC single point with band energies (18 atoms, 36 k-points, with a search for the band edges over many further k-points): 26 s on 16 vCPUs (AMD EPYC)."]}}